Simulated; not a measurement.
{"property": "binding of a point defect to a dislocation", "host": "AlAs", "host_structure": "zinc-blende", "dislocation": "30° Shockley partial", "burgers_vector": "1/6⟨112⟩, 2.32 Å long", "line": "⟨110⟩", "glide_plane": "{111}", "core": "As core", "form": "glide set, with its core atoms paired along the line", "defect": "Bi in place of As", "series": ["Substitutes for As, and its vacancy, at the 30° Shockley partial (As core) in AlAs, by defect", "Bi in place of As at the dislocations of AlAs, by dislocation"], "definition": "The defect's energy in the perfect crystal less that at its best place found at the core, each over the same cell without it, so that a positive value means attraction. The defect is defined by the atoms added and removed, and may take any shape. The main value has the Fermi level at the middle of each method's own gap, and on each side the charge that HSE06 makes stable there, among those found. The cores' own bands keep their filling.", "cell": "A periodic cell of 576 atoms, 16.1 Å long along the line, has two straight dislocations of opposite sign, joined by a ribbon of intrinsic stacking fault. Each lies 19 Å from the nearest other, and the cell was strained to cancel its mean stress, except along the line. The two cores are chemically unlike, and can carry opposite charges, which shifts each one's electrostatic potential. One dislocation takes the defect.", "method": "Plane-wave PAW DFT in our DFT code, at 0 K, with no vibrations or spin–orbit coupling. Every run has a cutoff of 330 eV (the middle of its fade, and below the program's default for many elements), with our DFT code's larger frozen core for As, and Gaussian smearing of 0.01 eV. r²SCAN relaxed the structures, at its own lattice. The values in HSE06 and a dielectric-dependent r²SCAN hybrid (12.1% exact exchange, which is 1/ε∞ in r²SCAN) are single points on those. Each supercell's energy follows our DFT code's search for lower electronic states, magnetic ones included. The reference is a perfect supercell of 576 atoms with the same length along the line. Forces are under 0.02 eV/Å, at the k-point (¼, ¼, ¼). Charged cells have Kumagai and Oba's correction, with r²SCAN's static permittivity (a mean of 10.3), and the two cells are aligned by the potential at the atoms farthest from the cores. A charge counts only where our own test finds its carriers bound to the defect, and not spread through the cell or along a core. A carrier that only a hybrid's own relaxation would trap is missed.", "search": "At the core the learned potential PET-MAD made 62 relaxations, from unlike sites and from random leaps. At each charge of the main search another learned potential relaxed 41 starts. DFT relaxed 15 structures: the lowest of those and some sites picked for their strain or bonding, and at other charges its own lowest and some with a bond opened. The perfect crystal was searched likewise, with 3 in DFT.", "known_errors": "This kind of calculation missed its small check against measurements. In Si, r²SCAN binds neutral O 44% and neutral B 90% more strongly than measured, and neutral Au 53% more weakly, though measurements average over sites. A weaker check of sites, mostly against images of nitride alloys, passed with 9 of 10: in eight cases in GaN, AlN and diamond (four from one experiment) r²SCAN puts the solute on the observed side of the core, as its size alone would, and in GaN it picks the dislocation that gathers more Al, but not the one that gathers more Mg. Binding energies in other hosts, and the charge levels, are unchecked. In 15 repeats, a cell with 1.8 times the atoms changed r²SCAN's binding by 0.025 eV (3%) on average, and by up to 0.08 eV (20%) for a charged dopant in GaAs. In 5, a longer line changed it by 0.016 eV (1%) on average. In 29 random cases, two searches from different seeds, one twice as wide and neither with exchanges of atoms, gave main values within 0.05 eV in 25. For a vacancy and an interstitial in SiC they differed by 0.6 and 0.7 eV (19 and 66%). In 6 cases the energy at some charge differed by over 0.1 eV, so the other charges and the levels are less sure. On 67 bindings in 14 semiconductors, r²SCAN in VASP differed by 0.024 eV (2%) on average, and at most by 0.18 eV (43%), for Cu in InP. That leaves out five in which VASP ended in another spin state, and those in which it gave no value. In 58 tests of r²SCAN, PBEsol and RPBE on small cells, these settings gave forces within 0.5% of those at 600 eV with the default cores.", "charge": {"at_the_core": 0, "in_the_perfect_crystal": 0}, "binding_energy_eV": {"r²SCAN": 0.54, "HSE06": 0.49, "dielectric-dependent r²SCAN hybrid": 0.52}, "by_charge": {"+2": {"r²SCAN at the core": "changes the other dislocation's bonds, probably by passing carriers to it", "r²SCAN in the perfect crystal": "leaves holes in a band"}, "0": {"r²SCAN at the core": "3 Al + 1 As at 2.63–2.80 Å, 0.0 μB", "r²SCAN in the perfect crystal": "4 Al at 2.65 Å, 0.0 μB", "binding_eV": {"r²SCAN": 0.54, "HSE06": 0.49}}, "−1": {"r²SCAN at the core": "3 Al + 1 As at 2.64–2.82 Å, 1.0 μB", "r²SCAN in the perfect crystal": "not calculated"}, "−2": {"r²SCAN at the core": "3 Al + 1 As at 2.64–2.88 Å, 0.0 μB", "r²SCAN in the perfect crystal": "leaves electrons in a band"}}, "charge_levels": {"about": "Transitions between the charges that count, in eV above the perfect crystal's valence edge, so with no shallow, hydrogen-like ones. HSE06 has only the charges that r²SCAN makes stable, or nearly so, in or near its gap, at the core or in the crystal. The core's are given only within the window in which the clean core stays neutral, as judged by the clean array's bands and by opening a bond to trap two carriers.", "r²SCAN": {"crystal's_gap": 1.81, "in_the_perfect_crystal": "none found", "window": [0.69, 1.05], "at_the_core": {"0/−2": 1.02}, "binding_eV_with_the_Fermi_level_at_the_window's_ends": [0.54]}, "HSE06": {"crystal's_gap": 2.09, "in_the_perfect_crystal": "none found", "window": [0.68, 1.34], "at_the_core": {"0/−2": 1.3}, "binding_eV_with_the_Fermi_level_at_the_window's_ends": [0.49]}}, "by_place": {"about": "r²SCAN's binding at each unlike place that it relaxed, with the charge 0 there and in the perfect crystal.", "columns": ["x from the core's middle (Å)", "y", "the clean site's volume (% over the crystal's)", "nearest atoms", "binding (eV)"], "rows": [[-0.3, -0.9, 4.8, "3 Al + 1 As at 2.63–2.80 Å", 0.54], [-0.2, -0.9, 5.5, "3 Al + 1 As at 2.63–2.79 Å", 0.54], [-1.9, 2.5, 6.2, "4 Al at 2.68–2.70 Å", 0.31], [9.7, 9.1, 0.0, "4 Al at 2.65 Å", 0.01, "between the dislocations"], [1.0, -4.2, -5.0, "4 Al at 2.60–2.64 Å", -0.3]]}, "structures_in_r²SCAN": {"about": "Of the main states. Atoms are given in Å from the guest, with z along the line, and at the core y normal to {111}. The crystal's nearest neighbours are 2.46 Å apart. A Löwdin charge depends on its basis, and suits only a comparison of the two places.", "clean_core": {"period_ang": 8.03, "in_8.03_ang_of_line": {"rings_of_3_4_5_or_7_atoms": {"5": 3}, "atoms_without_their_four_usual_neighbours": {"As bonded to 3 Al and 1 As": 2}}, "shortest_and_longest_bonds_ang": {"Al–As": [2.41, 2.55], "As–As": [2.53, 2.53]}, "least_and_greatest_bond_angle_deg": [91, 125]}, "at_the_core": {"ang_from_the_core's_middle": 0.9, "side": "the extra half-plane's (compressed)", "clean_site's_Voronoi_volume_percent_over_the_crystal's": 4.8, "clean_site's_neighbours": {"Al": 3, "As": 1}, "electron's_potential_energy_at_the_clean_site_over_the_far_atoms'_eV": -0.79, "nearest_atoms": "3 Al + 1 As at 2.63–2.80 Å", "ang_off_its_site": 0.13, "host_atoms_that_moved_over_0.3_bonds": 0, "Lowdin_charge_e": 0.15, "moment_added_to_the_cell_muB": 0.0, "atoms": ["Bi 0.00 0.00 0.00", "Al -2.37 1.13 -0.16", "Al 0.03 -2.63 -0.54", "Al 2.33 1.05 -0.94", "As 0.07 -0.04 2.80", "As 3.50 0.13 1.04", "As 1.27 -3.34 1.40", "As -3.40 0.15 1.81", "Al 2.26 0.97 2.98", "As -3.14 0.15 -2.32", "As -1.77 3.50 0.18", "As -2.31 -3.24 -0.41", "Al 0.05 -2.44 3.33", "As 1.92 3.43 -1.44", "Al 0.65 4.17 0.50", "As 1.16 -3.15 -2.67", "Al -2.02 0.99 3.69", "Al 3.50 -2.34 1.18"]}, "in_the_perfect_crystal": {"nearest_atoms": "4 Al at 2.65 Å", "ang_off_its_site": 0.0, "host_atoms_that_moved_over_0.3_bonds": 0, "Lowdin_charge_e": -0.09, "moment_added_to_the_cell_muB": 0.0, "relaxation_volume_from_the_cell's_pressure_ang3": 15.5, "atoms": ["Bi 0.00 0.00 0.00", "Al -1.25 0.89 2.16", "Al -1.25 0.89 -2.16", "Al 0.00 -2.65 0.00", "Al 2.50 0.89 0.00", "As 0.00 0.00 4.06", "As 0.00 0.00 -4.06", "As 3.53 0.00 2.04", "As 1.18 -3.33 2.04", "As 3.53 0.00 -2.04", "As 1.18 -3.33 -2.04", "As -2.36 -3.33 0.00", "As 2.35 3.33 0.00", "As -3.53 0.00 2.03", "As -3.53 0.00 -2.03", "As -1.18 3.33 2.03", "As -1.18 3.33 -2.03"]}}, "run_times": ["r²SCAN relaxation of the host alone in the dipole's cell, with a search for lower electronic states, in our DFT code (576 atoms): 28 s on one H100.", "a search of a defect's sites and shapes, with the learned potential PET-MAD, 2 runs (576 atoms): 139 to 142 s each on 16 vCPUs (Intel Xeon).", "r²SCAN relaxation of the defect in the dipole's cell, with a search for lower electronic states, in our DFT code, 15 runs (576 atoms): 28 to 137 s each on one H100.", "relaxations with a learned potential, and not DFT, 7 runs (576 atoms): 6 to 11 s each on one shared H100.", "r²SCAN relaxation of the host after the guest has left, in the dipole's cell, with a search for lower electronic states, in our DFT code, 2 runs (576 atoms): 44 s each on one H100.", "HSE06 single point of the defect in the dipole's cell, with a search for lower electronic states, in our DFT code, 3 runs (576 atoms): 49 to 50 s each on one H100.", "HSE06 single point of the host alone in the dipole's cell, with a search for lower electronic states, in our DFT code (576 atoms): 48 s on one H100.", "r²SCAN relaxation of carriers that the clean core traps, in the dipole's cell, with a search for lower electronic states, in our DFT code, 2 runs (576 atoms): 32 to 42 s each on one H100.", "HSE06 single point of carriers that the clean core traps, in the dipole's cell, with a search for lower electronic states, in our DFT code (576 atoms): 60 s on one H100.", "dielectric-dependent r²SCAN hybrid single point of the defect in the dipole's cell, with a search for lower electronic states, in our DFT code (576 atoms): 71 s on one H100.", "dielectric-dependent r²SCAN hybrid single point of the host alone in the dipole's cell, with a search for lower electronic states, in our DFT code (576 atoms): 67 s on one H100.", "r²SCAN relaxation of the host alone in the perfect supercell, with a search for lower electronic states, in our DFT code (576 atoms): 24 s on one H100.", "r²SCAN relaxation of the defect in the perfect supercell, with a search for lower electronic states, in our DFT code, 3 runs (576 atoms): 27 to 48 s each on one H100.", "HSE06 single point of the defect in the perfect supercell, with a search for lower electronic states, in our DFT code (576 atoms): 51 s on one H100.", "HSE06 single point of the host alone in the perfect supercell, with a search for lower electronic states, in our DFT code (576 atoms): 50 s on one H100.", "dielectric-dependent r²SCAN hybrid single point of the defect in the perfect supercell, with a search for lower electronic states, in our DFT code (576 atoms): 72 s on one H100.", "dielectric-dependent r²SCAN hybrid single point of the host alone in the perfect supercell, with a search for lower electronic states, in our DFT code (576 atoms): 72 s on one H100."]}